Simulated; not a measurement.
{"formula": "Hf2MnCo6", "space_group": "Fmmm", "property": "magnetocrystalline anisotropy and orbital moments", "method": {"name": "r²SCAN with spin–orbit coupling, in the projected form, by second variation, summed by tetrahedra, without the spins' canting", "program": "dft", "known_error": "On 20 ferromagnetic metals in our tests, given their measured structures and orders, it had the measured easy direction for 16 and the anisotropy constant within a factor of two for 10, but another order can reverse its sign. r²SCAN has no unique form for spins that can tilt. On 60 random magnets with small cells, in the DFT code but with smearing, older PAW data and coarser k-meshes, the spin–orbit part in its multicollinear form, which we trust less, differed from the projected form's by a median of 21%, and had the other sign for 6."}, "notes": ["The anisotropy field is 2K/M, the magnetic hardness is √(K/μ₀M²), and the bound on the energy product is for a coercivity as large as that field.", "With so heavy an element, second variation can be a third off a self-consistent result.", "The anisotropy is for 0 K, and includes the dipolar energy. We haven't tested the orbital moments against measurements.", "An element's sites are numbered as they come in the structure.", "The remaining notes are on the crystal's structure and ground state.", "r²SCAN puts the magnetic metals Cr, Fe and Co too low in energy beside many of their compounds, so one that has been made can seem unstable, most of all where that element is among its competing phases.", "r²SCAN can give a metal moments that are too large, or that the real one lacks, and can choose the wrong order."], "values": {"anisotropy_constant_MJ_per_m3": 1.32, "anisotropy_energy_meV_per_magnetic_atom": 0.14, "easy_axis": "c", "hard_axis": "b", "direction_is_clear_of_the_k_point_error": true, "anisotropy_field_T": 3.0, "magnetic_hardness_parameter": 1.16, "bound_on_the_energy_product_kJ_per_m3": 245, "spin_magnetisation_T": 1.11, "orbital_moments_μB": {"spins along c": {"Hf": -0.026, "Mn": 0.017, "Co1": 0.092, "Co2": 0.105}, "spins along a": {"Hf": -0.038, "Mn": 0.023, "Co1": 0.092, "Co2": 0.085}}}, "structure": {"cell": {"a": 4.567, "b": 8.593, "c": 12.073}, "sites": [["Hf", "8i", 0, 0, 0.3598], ["Mn", "4a", 0, 0, 0], ["Co", "8e", 0.25, 0.25, 0], ["Co", "16m", 0, 0.1701, 0.1731]], "relaxed_in": "r²SCAN", "starting_structure": "a calculated one, made by putting other elements into a structure from the Materials Project or the Crystallography Open Database and relaxing it with the learned potential PET-OMat"}, "ground_state": {"method": "r²SCAN", "program": "dft", "energy_above_hull_meV_per_atom": 54, "magnetic_order": "ferromagnetic"}, "notes_on_the_results": {"notes": ["Spin–orbit coupling is added to the collinear state by second variation. In r²SCAN the spin moments within atomic spheres are Hf −0.31, Mn 2.93, Co1 1.80, Co2 1.68 μB. The magnetic atoms are taken to be those of Mn, Co1 and Co2.", "The easiest direction is c. Spins along a cost 0.139 meV per magnetic atom more, and along b, the hardest, 0.497. The barrier between the first two is K = 1.32 MJ/m³, to within about 0.05 from the k-points and how they are summed.", "In meV per magnetic atom, the energy along a less that along c is made of +0.129 from spin–orbit coupling in second variation with smearing, +0.001 from removing the smearing and +0.009 from the dipolar fields between the atoms (without a sample's shape). Half the change in each element's spin–orbit energy is Hf +0.038, Mn −0.037, Co +0.128. That splits what two elements cause together equally between them, and would add up to the first part if second order were exact.", "Orbital moments are means over a site's atoms, projected on orthogonalised (Löwdin) atomic orbitals, in second variation, and positive where parallel to the atom's spin.", "The dipolar part is summed over the spin density of the run without spin–orbit coupling. It leaves out each atom's field on itself, taking an atom to be all the points that lie nearest to it.", "In its projected form, r²SCAN sees the spin density only along the direction that is being tested, so a tilt of the spins away from that direction has no exchange field. Symmetry lets the spins cant when they lie along some of these directions. The projected form leaves out the energy of that canting, which can exceed the whole anisotropy, and reverse its sign.", "The finest k-mesh has 2,592 points. The directions' energies are summed on it by tetrahedra, which have no smearing but converge more slowly with the k-mesh. The density, the spin and orbital moments and the elements' shares have a Gaussian smearing of 0.1 eV. The PAW data and the cutoff, of 561 eV, are the defaults of the DFT code.", "The remaining notes are on the crystal's structure and ground state.", "The crystal's relaxation began in space group C2/m with 9 atoms in the primitive cell, and ended within 0.03 Å of the higher symmetry of space group Fmmm."]}, "run_times": {"this_property": ["r²SCAN single point (9 atoms, 324 k-points, spin-polarised): 41 s on 4 vCPUs (Intel Xeon).", "NumPy and SciPy, dipolar sum over the spin density: 6 s on 4 vCPUs (Intel Xeon).", "r²SCAN single point with force-theorem magnetic anisotropy, continued from the converged state (9 atoms, 324 k-points, 2,592-point k-mesh for the non-self-consistent bands, spin-polarised): 8.8 min on 4 vCPUs (Intel Xeon).", "Together these used 38 vCPU-minutes."]}}